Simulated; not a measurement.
{"formula": "HfPt2Cu", "space_group": "I4/mmm", "property": "orbital make-up of the electronic states", "method": {"name": "r²SCAN, with Löwdin's projections of the states", "program": "our DFT code", "known_error": "In our tests on 61 crystals, our DFT code and VASP agreed within 0.05 eV on a centre and 1 point on a share nine times in ten, but another choice of orbitals often changes a share by 10 to 60% of itself, and typically moves a centre by 0.1 eV, or by 0.3 for an early metal's d and 0.7 for a metal's p."}, "notes": ["Our DFT code projects the states on free atoms' orbitals, made orthogonal by Löwdin's method, and our own script averages over energy, so counts and shares are approximate.", "A shell's centre is the mean energy of the middle 80% of its filled states, over all its element's atoms, and its marks are the means around their 10% and 90% points. Its count includes its share of the bonds, so a formally empty shell has one too.", "Energies are from the Fermi level, and states are counted down to −12 eV, or −17 for Hf 5d. A shell may have gaps between its marks, so its centre is a mean and needn't be a level. Weight in a distant band can pull a mark far out, and the centre too.", "Densities of states are of both spins, and are converged to about 5%, except beside narrow peaks and in dips. Those at the Fermi level are averaged over about 0.1 eV, so beside a steep edge they take in its tail.", "The rest of the states lies in shells that aren't named, such as most elements' outer s, or in no orbital, as between the atoms. Most metals' empty p shells aren't projected on, so their neighbours' counts and shares take in part of that weight.", "These states are calculated without spin–orbit coupling, which would split Hf 5d and Pt 5d."], "caution": "The crystal's structure or ground state is in some doubt; see the notes after the results.", "values": {"filled_shells": {"Hf 5d": {"electrons_per_atom": 3.0, "centre_eV": -3.53, "lower_mark_eV": -6.2, "upper_mark_eV": -0.6}, "Pt 5d": {"electrons_per_atom": 8.9, "centre_eV": -3.88, "lower_mark_eV": -5.8, "upper_mark_eV": -1.8}, "Cu 3d": {"electrons_per_atom": 9.7, "centre_eV": -2.97, "lower_mark_eV": -4.6, "upper_mark_eV": -1.8}}, "states_at_the_fermi_level_per_eV_per_atom": 0.35, "mean_states_per_eV_per_atom_in_ranges_from_the_fermi_level": {"−1.5 to 0 eV": 0.44, "−0.3 to 0 eV": 0.38, "0 to 0.3 eV": 0.31, "0 to 1.5 eV": 0.42}, "shares_at_the_fermi_level_percent": {"Hf 5d": 44, "Pt 5d": 20, "Cu 3d": 7, "the rest": 29}, "states_at_the_fermi_level_per_eV_per_atom_of_its_element": {"Hf 5d": 0.61, "Pt 5d": 0.14, "Cu 3d": 0.097}}, "structure": {"cell": {"a": 3.998, "c": 7.732}, "sites": [["Hf", "2a", 0, 0, 0], ["Pt", "4d", 0, 0.5, 0.25], ["Cu", "2b", 0, 0, 0.5]], "relaxed_in": "r²SCAN", "starting_structure": "a calculated one from the Open Quantum Materials Database"}, "ground_state": {"method": "r²SCAN", "program": "our DFT code", "energy_above_hull_meV_per_atom": 0, "magnetic_order": "none"}, "notes_on_the_results": {"notes": ["Within 1.5 eV of the Fermi level the density of states, per eV and atom and averaged over about 0.1 eV, is highest (1.29) at +1.40 eV. Within 1.5 eV of the Fermi level it is lowest (0.078) at +1.00 eV.", "The remaining notes are on the crystal's structure and ground state.", "Learned potentials relaxed some other structures of this formula and put them higher, and DFT didn't calculate them, so one may still be lower."]}, "run_times": {"this_property": ["Our DFT code, r²SCAN single point with density of states (4 atoms, 10×10×10 k-mesh, 19×19×19 k-mesh for the density of states): 40 s on 4 vCPUs (AMD EPYC)."]}}